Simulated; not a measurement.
{"formula": "NaMoH2F8", "space_group": "Cccm", "property": "Bader charges", "method": {"name": "r²SCAN+U (U = 2.7 eV on Mo), with Bader's analysis of the density", "program": "our DFT code", "known_error": "In our tests on over 100 crystals, our DFT code's and VASP's mean charges of an element differed by 0.01 e in the median, and by about 0.3 e at most, in perchlorates, where our DFT code's match a calculation with all the electrons."}, "notes": ["Sites are numbered by element in the order of the structure's list, and are given only where an element's atoms differ by 0.05 e or more.", "A Bader charge is not an oxidation state: in a salt it's usually smaller, and in an alloy it also counts how the atoms share the space.", "Our own script averages the atoms' charges, and gives any maximum of the density on a bond between two like atoms of a non-metal or metalloid to those atoms.", "The remaining notes are on the crystal's structure and ground state.", "The gap in r²SCAN+U may be too narrow, but a U on Mo or W can also open a gap in a crystal that is really a metal.", "r²SCAN+U can choose the wrong magnetic order, or give one to a crystal that really has none.", "A U can give moments to a compound with one d electron that really has none, as it does the metal SrVO₃, and VO₂, whose ions really pair."], "caution": "The crystal's structure or ground state is in some doubt; see the notes after the results.", "values": {"mean_charges_e": {"Na": 0.93, "Mo": 3.02, "H": 0.76, "F": -0.68}, "charges_of_unlike_sites_e": {"F1": -0.67, "F2": -0.78, "F3": -0.64}, "mean_basin_volumes_Å3": {"Na": 8.2, "Mo": 8.9, "H": 1.0, "F": 15.7}}, "structure": {"cell": {"a": 6.306, "b": 12.467, "c": 7.968}, "sites": [["Na", "4a", 0, 0, 0.25], ["Mo", "4e", 0.25, 0.25, 0], ["H", "8l", 0.2157, 0.6189, 0], ["F", "8l", 0.045, 0.7117, 0], ["F", "8l", 0.1872, 0.9397, 0], ["F", "16m", 0.2064, 0.1487, 0.1704]], "relaxed_in": "r²SCAN+U (U = 2.7 eV on Mo)", "starting_structure": "a calculated one from the Open Quantum Materials Database"}, "ground_state": {"method": "r²SCAN+U", "program": "our DFT code", "energy_above_hull_meV_per_atom": 0, "magnetic_order": "antiferromagnetic", "kind_of_order_is_decided_in_this_method": false}, "notes_on_the_results": {"notes": ["The basins leave out 8% of the cell, where the density is under 0.001 electrons per bohr³.", "The remaining notes are on the crystal's structure and ground state.", "The magnetic order is undecided, since the lowest states are too close to rank with confidence.", "The gap depends on the order: in r²SCAN+U and on the same k-points, another state, with a net moment of 1.0 μB per formula unit, has a gap that is 0.08 eV narrower."]}, "run_times": {"this_property": ["Our DFT code, r²SCAN+U single point with Bader charges (24 atoms, 144 k-points, spin-polarised): 46 s on 16 vCPUs (Intel Xeon)."]}}